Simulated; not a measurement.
{"formula": "La4Au2N", "space_group": "I4/mmm", "property": "Bader charges", "method": {"name": "r²SCAN, with Bader's analysis of the density", "program": "our DFT code", "known_error": "In our tests on over 100 crystals, our DFT code's and VASP's mean charges of an element differed by 0.01 e in the median, and by about 0.3 e at most, in perchlorates, where our DFT code's match a calculation with all the electrons."}, "notes": ["Sites are numbered by element in the order of the structure's list, and are given only where an element's atoms differ by 0.05 e or more.", "A Bader charge is not an oxidation state: in a salt it's usually smaller, and in an alloy it also counts how the atoms share the space.", "Our own script averages the atoms' charges, and gives any maximum of the density on a bond between two like atoms of a non-metal or metalloid to those atoms.", "Electrons between the atoms, as in an electride, count as an atom's unless the density has a maximum there.", "The values leave out spin–orbit coupling."], "values": {"mean_charges_e": {"La": 1.44, "Au": -1.97, "N": -1.82}, "charges_of_unlike_sites_e": {"La1": 1.47, "La2": 1.41}, "mean_basin_volumes_Å3": {"La": 24.6, "Au": 39.8, "N": 14.9}}, "structure": {"cell": {"a": 5.077, "c": 14.956}, "sites": [["La", "4c", 0, 0.5, 0], ["La", "4e", 0, 0, 0.1769], ["Au", "4e", 0, 0, 0.3721], ["N", "2a", 0, 0, 0]], "relaxed_in": "r²SCAN", "starting_structure": "a calculated one from the Alexandria database"}, "ground_state": {"method": "r²SCAN", "program": "our DFT code", "energy_above_hull_meV_per_atom": 56, "magnetic_order": "none"}, "run_times": {"this_property": ["Our DFT code, r²SCAN single point with Bader charges (7 atoms, 512 k-points): 13 s on 4 vCPUs (AMD EPYC)."]}}